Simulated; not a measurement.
{"formula": "C4H9NO3", "space_group": "P2_12_12_1", "property": "relaxed structure and formation energy", "method": {"name": "r²SCAN+rVV10", "program": "dft", "known_error": "On molecular and organic crystals with hydrogen in our tests, none with a Hubbard U, it put 14 formation energies 0.1 eV per atom below their measured enthalpies, and made volumes 5% too small, on average. Its competing phases and elements may have used any of our builds. Put on one zero, their energies agreed within 0.13 meV per atom in nine of ten, but about one magnetic run in fifty ended in another state."}, "notes": ["The hull is built from a list of measured and predicted phases of these elements, in the same method. Most of those were relaxed by a learned potential and then loosely by DFT, which in a few left the potential's cell as it was.", "The formation energy leaves out zero-point energy, which matters with so much hydrogen, and in our tests those of compounds rich in N–H bonds lay 0.06 to 0.19 eV per atom below their measured enthalpies.", "The cohesive energy is relative to free atoms, and not to free molecules.", "An organic compound can lie far above the hull and still keep, since its bonds change only over high barriers.", "The groups are judged by their atoms' distances, and leave out bonds to metals.", "A label such as C1 counts that element's sites, in the structure's order.", "The formation energy is relative to graphite, H₂ molecules, O₂ molecules and N₂ molecules.", "Our list of phases has no other structure of this formula, so none was compared.", "In a crystal of molecules, the gap in r²SCAN+rVV10 was typically 35 to 45% narrower than by G₀W₀ in our tests."], "structure": {"cell": {"a": 5.376, "b": 9.114, "c": 11.298}, "sites": [["C", "4a", 0.1175, 0.1371, 0.2499], ["C", "4a", 0.1318, 0.5494, 0.4874], ["C", "4a", 0.1628, 0.6266, 0.2703], ["C", "4a", 0.2267, 0.6619, 0.3991], ["H", "4a", 0.0168, 0.2641, 0.7097], ["H", "4a", 0.0691, 0.0322, 0.0225], ["H", "4a", 0.0705, 0.3329, 0.9063], ["H", "4a", 0.1518, 0.7705, 0.421], ["H", "4a", 0.1649, 0.5898, 0.5771], ["H", "4a", 0.2181, 0.3641, 0.4034], ["H", "4a", 0.2252, 0.8386, 0.2043], ["H", "4a", 0.2297, 0.3003, 0.6048], ["H", "4a", 0.2277, 0.5169, 0.2478], ["O", "4a", 0.2018, 0.2632, 0.276], ["O", "4a", 0.2481, 0.026, 0.2342], ["O", "4a", 0.2615, 0.413, 0.478], ["N", "4a", 0.208, 0.2673, 0.6921]], "relaxed_in": "r²SCAN+rVV10", "before_relaxation": {"source": "a measured one from the Crystallography Open Database", "space_group": "P2_12_12_1", "cell": {"a": 5.417, "b": 9.173, "c": 11.474}, "sites": [["C", "4a", 0.1181, 0.1324, 0.2506], ["C", "4a", 0.1209, 0.5465, 0.4856], ["C", "4a", 0.1605, 0.6221, 0.2712], ["C", "4a", 0.2205, 0.6571, 0.3988], ["H", "4a", 0.016, 0.2707, 0.7101], ["H", "4a", 0.075, 0.0319, 0.0268], ["H", "4a", 0.082, 0.3386, 0.9052], ["H", "4a", 0.14, 0.7656, 0.4192], ["H", "4a", 0.154, 0.5872, 0.5729], ["H", "4a", 0.204, 0.3626, 0.4092], ["H", "4a", 0.224, 0.8311, 0.2058], ["H", "4a", 0.229, 0.3019, 0.6085], ["H", "4a", 0.229, 0.5166, 0.2507], ["O", "4a", 0.2012, 0.2569, 0.2775], ["O", "4a", 0.2465, 0.0223, 0.2356], ["O", "4a", 0.2466, 0.4102, 0.4786], ["N", "4a", 0.2096, 0.2717, 0.6952]]}}, "values": {"formation_energy_eV_per_atom": -0.537, "energy_above_hull_meV_per_atom": 117, "cohesive_energy_eV_per_atom": 4.37, "band_gap_eV": 5.6, "gap_is_direct": false, "least_direct_gap_eV": 5.62, "density_g_per_cm3": 1.43, "volume_Å3_per_atom": 8.14, "magnetic_order": "none", "covalent_groups_of_non_metals_per_formula_unit": {"C4H9NO3": 1}, "dimensions_of_bonding": 0, "is_polar": false, "nearest_neighbours_Å": {"H–O": 0.98, "H–N": 1.04, "C–H": 1.09, "C–O": 1.24}, "neighbours": {"C1": "2 O at 1.24 and 1.27 Å (125° apart) and 1 C at 1.53 Å", "C2": "2 H at 1.09 and 1.10 Å (108° apart), 1 O at 1.43 Å and 1 C at 1.52 Å (O–C–C 112°)", "C3": "1 H at 1.09 Å, 1 N at 1.48 Å and 2 C at 1.53 Å", "C4": "2 H at 1.09 and 1.10 Å (108° apart) and 2 C at 1.52 and 1.53 Å (C–C–C 114°)", "H1 and H7": "1 N at 1.04 to 1.05 Å, facing 1 O at 1.72 to 1.74 Å (N–H···O 156 to 171°)", "H2, H3, H4, H5 and H9": "1 C at 1.09 to 1.10 Å", "H6": "1 O at 0.98 Å, facing 1 O at 1.71 Å (O–H···O 168°)", "H8": "1 N at 1.04 Å, facing 1 O at 1.77 Å (N–H···O 161°)", "O1 and O2": "1 C at 1.24 to 1.27 Å", "O3": "1 H at 0.98 Å and 1 C at 1.43 Å", "N": "3 H (2 at 1.04 and 1 at 1.05 Å) and 1 C at 1.48 Å"}, "lowest_mixture_of_other_formulas": [{"formula": "NH3·H2O", "space_group": "Pbca", "share_of_atoms": 0.412, "formation_energy_eV_per_atom": -0.675}, {"formula": "H2O", "space_group": "R-3", "share_of_atoms": 0.353, "formation_energy_eV_per_atom": -1.067, "structure_is_from": "the Materials Project"}, {"formula": "C", "share_of_atoms": 0.235}], "energy_above_that_mixture_meV_per_atom": 117}, "measured": ["Measured at 100 K: a = 5.417 Å, b = 9.173 Å and c = 11.474 Å (Jha et al., Acta Crystallographica B, 2020; COD 2022042). The relaxed volume is 2.9% smaller. In the measured cell, the relaxed fractional coordinates put every atom within 0.11 Å of its measured place.", "Measured: formation enthalpy -776.3 kJ/mol.", "Measured: volume 7.80 Å³/atom (12 K, diffraction).", "Measured: volume 8.27 Å³/atom (100 K, diffraction)."], "notes_on_the_results": {"notes": ["DFT reaches this structure both by itself and after a learned potential has taken the relaxation's first steps. No distortion of lower symmetry was looked for, except any that an order of spins or orbitals brings, so the crystal may be unstable against one.", "The strongest bonds, judged by their lengths, form separate C₄H₉O₃N groups, and the shortest contact between those is H–O at 1.71 Å. Between atoms other than H it is O–O at 2.68 Å.", "No moments survive from a start with parallel spins.", "The band gap is indirect, from a point near k = (0.32, 0.36, 0.05) to a point near k = (0.21, 0.04, 0.39). The least direct gap lies at a point near k = (0.27, 0, 0.47). Here k is in the reciprocal axes of the conventional cell."]}, "run_times": {"relaxation_and_ground_state": ["The learned potential PET-MAD, first guess at the structure, which DFT may not use (68 atoms): 26 s on 4 vCPUs (AMD EPYC).", "r²SCAN+rVV10 single point, 2 runs (68 atoms, 24 k-points, spin-polarised): 15 to 18 s each on 16 vCPUs (AMD EPYC).", "r²SCAN+rVV10 relaxation, 4 runs (68 atoms): from 17 s (12 k-points, 8 steps) to 33 s (24 k-points, 12 steps) on 16 vCPUs (AMD EPYC), summing to 95 s.", "r²SCAN+rVV10 single point with band energies, 3 runs (68 atoms, 24 k-points): from 20 s (bands at 17 k-points) to 25 s (bands at 44 k-points) on 16 vCPUs, summing to 69 s.", "Together these used 54 vCPU-minutes."]}}